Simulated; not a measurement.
{"formula": "Rb2HgAuI6", "space_group": "C2/m", "property": "relaxed structure and formation energy", "method": {"name": "r²SCAN+rVV10", "program": "our DFT code"}, "notes": ["The values with spin–orbit coupling rest on a further run, with no atom moved and the spins started along c. All the others leave it out. In our tests on six compounds, our DFT code and VASP differed by 0.01 eV per atom on average in the coupling's effect on the formation energy.", "The hull is built from a list of measured and predicted phases of these elements, in the same method. Most of those were relaxed by a learned potential and then loosely by DFT, which in a few left the potential's cell as it was.", "In our tests the cohesive energies of 22 transition metals missed by 0.4 eV per atom on average, and a compound carries its elements' errors in proportion.", "A label such as I1 counts that element's sites, in the structure's order.", "The formation energy is relative to bcc Rb, solid Hg, fcc Au and solid I₂.", "Our list of phases has no other structure of this formula, so none was compared.", "Its gap is called direct or indirect in the zone of the magnetic cell, which is twice as large as the crystal's primitive cell and folds its bands.", "r²SCAN+rVV10 can choose the wrong magnetic order, or give one to a crystal that really has none."], "caution": "Some of these results are doubtful; see the notes after them.", "values": {"formation_energy_eV_per_atom": -0.788, "energy_above_hull_meV_per_atom": 41, "cohesive_energy_eV_per_atom": 2.28, "band_gap_eV": 0.22, "gap_is_direct": false, "least_direct_gap_eV": 0.33, "density_g_per_cm3": 5.38, "volume_Å3_per_atom": 41.07, "magnetic_order": "antiferromagnetic", "kind_of_order_is_decided_in_this_method": true, "net_moment_μB_per_formula_unit": 0.0, "formation_energy_with_spin_orbit_eV_per_atom": -0.776, "band_gap_with_spin_orbit_eV": 0.2, "dimensions_of_bonding": 3, "is_polar": false, "nearest_neighbours_Å": {"Hg–I": 2.68, "Au–I": 2.76, "Rb–I": 3.7}, "neighbours": {"Rb": "9 I at 3.70 to 4.14 Å", "Hg": "6 I (2 at 2.68 and 4 at 3.37 Å, the nearest two 180° apart)", "Au": "6 I (4 at 2.76 and 2 at 3.46 Å) [AuI₄ square]", "I1": "1 Hg at 2.68 Å, 1 Au at 3.46 Å and 3 Rb (1 at 3.70 and 2 at 4.14 Å)", "I2": "1 Au at 2.76 Å, 1 Hg at 3.37 Å and 3 Rb (1 at 3.71, 1 at 3.79 and 1 at 3.92 Å)"}, "lowest_mixture_of_other_formulas": [{"formula": "RbHgI3", "space_group": "P2_1/c", "share_of_atoms": 0.5, "formation_energy_eV_per_atom": -0.901, "structure_is_from": "Alexandria"}, {"formula": "RbAuI3", "space_group": "P2_1/c", "share_of_atoms": 0.5, "formation_energy_eV_per_atom": -0.756, "structure_is_by_analogy": true}], "energy_above_that_mixture_meV_per_atom": 41}, "structure": {"cell": {"a": 13.155, "b": 7.94, "c": 9.018, "beta": 119.3}, "sites": [["Rb", "4i", 0.2191, 0, 0.7147], ["Hg", "2a", 0, 0, 0], ["Au", "2d", 0, 0.5, 0.5], ["I", "4i", 0.2319, 0, 0.134], ["I", "8j", 0.048, 0.2563, 0.3255]], "relaxed_in": "r²SCAN+rVV10", "before_relaxation": {"source": "a calculated one from the Alexandria database", "space_group": "C2/m", "cell": {"a": 13.283, "b": 8.03, "c": 9.539, "beta": 116.36}, "sites": [["Rb", "4i", 0.2124, 0, 0.6982], ["Hg", "2a", 0, 0, 0], ["Au", "2d", 0, 0.5, 0.5], ["I", "4i", 0.2245, 0, 0.1111], ["I", "8j", 0.0475, 0.2554, 0.3315]]}}, "notes_on_the_results": {"notes": ["DFT reaches this structure both by itself and after a learned potential has taken the relaxation's first steps. No distortion of lower symmetry was looked for, except any that an order of spins or orbitals brings, so the crystal may be unstable against one.", "Through its 6 I, Hg shares corners with 6 Au. Through its 6 I, Au shares corners with 6 Hg. That count leaves out Rb.", "The RbAuI₃ in the mixture lies 3 meV per atom below a measured form, which is in space group C2/m (COD 2206809).", "Spin–orbit coupling changes the gap by at most a third, and on average narrows the direct gaps by under a third of the least one, so the bands are taken not to be inverted by it. Its band edges weren't searched for again with spin–orbit coupling, so its gap with that may be too wide.", "In r²SCAN+rVV10, a gap as narrow as this crystal's is often half the real one, or less."], "on_the_method": {"known_error": "On compounds with a large volume per atom in our tests, it missed measured formation enthalpies by 0.06 eV per atom and volumes by 1.7% on average. Its competing phases and elements may have used any of our builds. Put on one zero, their energies agreed within 0.13 meV per atom in nine of ten, but about one magnetic run in fifty ended in another state."}}, "run_times": {"relaxation_and_ground_state": ["The learned potential PET-MAD, first guess at the structure, which DFT may not use (10 atoms): 10 s on 4 vCPUs (AMD EPYC).", "Our DFT code, r²SCAN+rVV10 single point, 6 runs (10 atoms): from 16 s (48 k-points, light settings) to 35 s (24 k-points, spin-polarised) on 4 vCPUs (Intel Xeon), summing to 2.2 min.", "Our DFT code, r²SCAN+rVV10 single point, 15 runs (spin-polarised, light settings): from 4 s (10 atoms, 48 k-points) to 40 s (20 atoms, 24 k-points) on 16 vCPUs, summing to 4.1 min.", "Our DFT code, r²SCAN+rVV10 relaxation, 12 runs: from 7 s (10 atoms, 36 k-points, 2 steps) to 5.8 min (20 atoms, 128 k-points, spin-polarised, 5 steps) on 16 vCPUs, summing to 16 min.", "Our DFT code, r²SCAN+rVV10 relaxation, 2 runs (20 atoms, 60 k-points, spin-polarised): 15 min (5 steps) and 28 min (4 steps) on 32 vCPUs (Intel Xeon).", "Our DFT code, r²SCAN+rVV10 single point (20 atoms, 60 k-points, spin-polarised): 6.5 min on 32 vCPUs (Intel Xeon).", "Our DFT code, r²SCAN+rVV10 single point (20 atoms, 60 k-points, spin-polarised): 2.1 min on 16 vCPUs (AMD EPYC).", "Our DFT code, r²SCAN+rVV10 single point with band energies, 4 runs (20 atoms, spin-polarised): from 36 s (18 k-points, bands at 14 k-points) to 3.9 min (128 k-points, bands at 77 k-points) on 16 vCPUs, summing to 8.4 min.", "Our DFT code, r²SCAN+rVV10+SOC single point with band energies (20 atoms, 18 k-points, bands at 14 k-points): 2.3 min on 16 vCPUs (Intel Xeon).", "Together these used 36 vCPU-hours."]}}